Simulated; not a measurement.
{"formula": "NaLi2Bi", "space_group": "Fm-3m", "property": "orbital make-up of the electronic states", "method": {"name": "r²SCAN, with Löwdin's projections of the states", "program": "our DFT code", "known_error": "In our tests on 61 crystals, our DFT code and VASP agreed within 0.05 eV on a centre and 1 point on a share nine times in ten, but another choice of orbitals often changes a share by 10 to 60% of itself, and typically moves a centre by 0.1 eV, or by 0.3 for an early metal's d and 0.7 for a metal's p."}, "notes": ["Our DFT code projects the states on free atoms' orbitals, made orthogonal by Löwdin's method, and our own script averages over energy, so counts and shares are approximate.", "A shell's centre is the mean energy of the middle 80% of its filled states, over all its element's atoms, and its marks are the means around their 10% and 90% points. Its count includes its share of the bonds, so a formally empty shell has one too.", "Energies are from the valence-band top, and states are counted down to −17 eV. A shell may have gaps between its marks, so its centre is a mean and needn't be a level. Weight in a distant band can pull a mark far out, and the centre too.", "The shares of the highest filled and the lowest empty state are means over any states that are degenerate with them. Those within 0.3 eV can differ, since a flatter band nearby can outweigh that state.", "These states are calculated without spin–orbit coupling, which would split Bi 6p, and could mix or swap the make-up of the band edges.", "The remaining notes are on the crystal's structure and ground state.", "The ground state's two gaps alone don't show whether spin–orbit coupling has inverted the bands.", "Without spin–orbit coupling, the gap in r²SCAN of a compound of Pb, Bi or Po can be far wider than the real one, as it is in PbTe and Bi₂Te₃.", "With spin–orbit coupling a gap in r²SCAN is usually too narrow, unless the bands are inverted, so it needn't be nearer the real one than the gap without."], "caution": "Some of these results are doubtful; see the notes after them.", "values": {"filled_shells": {"Bi 6s": {"electrons_per_atom": 1.7, "centre_eV": -10.3, "lower_mark_eV": -10.5, "upper_mark_eV": -9.1}, "Bi 6p": {"electrons_per_atom": 4.8, "centre_eV": -1.8, "lower_mark_eV": -3.1, "upper_mark_eV": -0.7}}, "shares_within_0.3_eV_of_the_valence_band_top_percent": {"Bi 6p": 96, "the rest": 4}, "shares_within_0.3_eV_of_the_conduction_band_bottom_percent": {"Bi 6s": 6, "Bi 6p": 3, "the rest": 91}, "shares_of_the_highest_filled_state_percent": {"Bi 6p": 98, "the rest": 2}, "shares_of_the_lowest_empty_state_percent": {"Bi 6s": 6, "the rest": 94}}, "structure": {"cell": {"a": 6.958}, "sites": [["Na", "4a", 0, 0, 0], ["Li", "8c", 0.25, 0.25, 0.25], ["Bi", "4b", 0.5, 0.5, 0.5]], "relaxed_in": "r²SCAN", "starting_structure": "a calculated one from the Materials Project"}, "ground_state": {"method": "r²SCAN", "program": "our DFT code", "energy_above_hull_meV_per_atom": 0, "magnetic_order": "none"}, "notes_on_the_results": {"notes": ["The rest of the states lies in shells that aren't named, such as most elements' outer s, or in no orbital, as between the atoms. At the conduction-band bottom it is so large that the named shells are a poor description. Most metals' empty p shells aren't projected on, so their neighbours' counts and shares take in part of that weight."]}, "run_times": {"this_property": ["Our DFT code, r²SCAN single point with density of states (4 atoms, 7×7×7 k-mesh, 14×14×14 k-mesh for the density of states): 8 s on 4 vCPUs (Intel Xeon)."]}}